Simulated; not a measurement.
{"formula": "BaGe4O9", "space_group": "P321", "property": "point defect", "of": {"defect": "Ge vacancy", "site": ["Ge", "6g", 0.1498, 0.6625, 0.5916]}, "method": {"name": "HSE06 supercell at one k-point, with the atoms relaxed from where r²SCAN left them after a search in PBEsol, and corrected for its size, with r²SCAN's changes of energy in a larger supercell of 168 atoms", "program": "VASP 6.6.1, with our DFT code for the band gap and the permittivities, and pydefect 0.10.1 for the correction", "known_error": "This sort of defect wasn't checked systematically, but donors' levels deeper than 0.1 eV were 0.3 eV from measured ones on average, and anion vacancies' 0.5 eV; it binds localised holes less deeply than our study in r²SCAN, by up to 2 eV in the widest gaps; those tests had no larger supercell and no relaxation in the hybrid."}, "notes": ["VASP then relaxed the perfect cell and ten of the defect's structures in HSE06, on the same lattice. The perfect cell's atoms moved by up to 0.01 Å, which gained 0.05 eV, and the defect's structures were given the same moves beforehand. The valence-band top is the perfect cell's highest level, moved by r²SCAN's step from its k-point to the true top. The gap of 5.26 eV is HSE06's by our DFT code on r²SCAN's structure, plus the 0.06 eV by which relaxing widened it at the cell's k-point.", "An element's sites are numbered in the order in which the structure lists them.", "The remaining notes are on the crystal's structure and ground state.", "The gap in r²SCAN is typically 20 to 30% too narrow, by our tests."], "caution": "Some of these results are doubtful; see the notes after them.", "structure": {"cell": {"a": 11.649, "c": 4.755}, "sites": [["Ba", "3e", 0.332, 0, 0], ["Ge", "1a", 0, 0, 0], ["Ge", "2d", "1/3", "2/3", 0.1011], ["Ge", "3f", 0.821, 0, 0.5], ["Ge", "6g", 0.1498, 0.6625, 0.5916], ["O", "3f", 0.5179, 0, 0.5], ["O", "6g", 0.0636, 0.1518, 0.2352], ["O", "6g", 0.1115, 0.7868, 0.6916], ["O", "6g", 0.182, 0.5885, 0.8752], ["O", "6g", 0.2502, 0.5137, 0.3256]], "relaxed_in": "r²SCAN", "starting_structure": "a calculated one from the Materials Project"}, "values": {"stable_charges": null, "transition_levels": null}, "ground_state": {"method": "r²SCAN", "program": "our DFT code", "energy_above_hull_meV_per_atom": 0, "magnetic_order": "none"}, "notes_on_the_results": {"notes": ["The perfect crystal gains by a distortion that a defect or a carrier set off in another calculation, so it is probably unstable at 0 K, and these numbers are for the undistorted form.", "Charges from +4 to −4 were calculated, in a supercell of 84 atoms whose images lie 9.5 Å apart. There, at one mean-value k-point, away from Γ, VASP relaxed 183 defect structures with PBEsol, and then, with r²SCAN, the best at each charge that the defect held. A relaxation stops, often at its first step in the second functional, once it is predicted to gain under 4 meV more in the first or 8 meV in the second, and that gain is counted. One that runs out of steps may have up to 50 meV left. The size correction (after Kumagai and Oba) uses a static permittivity of 9.8 to 12.0 by axis. Each of three sites of Ge had its own search through the charges. The numbers here are for the site Ge4, on which the defect costs least in r²SCAN, to within 0.1 eV, in mid-gap. Of the four sites that Ge has, only three were calculated.", "With r²SCAN, VASP also relaxed the states that are stable or nearly so in a larger supercell, of 168 atoms whose images lie 12.6 Å apart, and corrected them likewise. That changed their energies by +0.60 eV at +4, +0.22 eV at +3, +0.05 eV at +2, −0.01 eV at +1, −0.04 eV at 0, −0.06 eV at −1, +0.15 eV at −2, +0.11 eV at −3 and +0.27 eV at −4. HSE06 wasn't run in that cell, and its energies at those charges are given the same changes. A still larger cell might move a level by up to as much again, either way.", "Its levels in HSE06 aren't settled, since not every run finished soundly.", "Counting from the valence-band top, the study from r²SCAN's energies, in HSE06's gap of 5.20 eV on r²SCAN's structure, has (+4/+3) at 0.21 eV; (+3/+1) at 1.58 eV; (+1/0) at 2.22 eV; (0/−1) at 3.00 eV; (−1/−3) unsettled at 3.05 eV; (−3/−4) at 3.69 eV. That study's energy at a charge of −3 isn't plain r²SCAN's, whose self-interaction tends to spread a carrier. The trapped hole's energy is taken from its orbital, as calculated in the same structure without that carrier. Not all of that study's levels are settled.", "These further numbers aren't settled. By HSE06's own states, at +4, +3, +2, +1, 0, −1, −2, −3 and −4, (+3/+1) lies 1.83 eV above the valence-band top, (+1/0) lies 2.20 eV above the valence-band top, (0/−2) lies 2.10 eV below the conduction-band bottom, the metastable (−3/−4) lies 2.05 eV below the conduction-band bottom and (−2/−4) lies 1.80 eV below the conduction-band bottom."]}, "run_times": {"this_property": ["Our DFT code, r²SCAN single point (42 atoms, 20 k-points): 28 s on 4 vCPUs (Intel Xeon 6975P-C).", "Our DFT code, HSE06 single point with band energies (42 atoms, 16 k-points, bands at 3 k-points): 3.6 min on 16 vCPUs (AMD EPYC).", "Our DFT code, r²SCAN single point with band energies (42 atoms, 45 k-points, bands at 4 k-points): 58 s on 4 vCPUs (Intel Xeon 6975P-C).", "Our DFT code, r²SCAN DFPT Γ-point phonons, permittivity and Born charges with their ground state (42 atoms, 20 k-points, further k-points of its own for the field's response): 2.7 min on 16 vCPUs (AMD EPYC).", "pydefect, finite-size charge corrections, 196 runs: 2 to 6 s each on 4 vCPUs, summing to 8.6 min.", "Its runs, timed or not, include those on the perfect crystal, and the semilocal search for the defect's structures."]}}